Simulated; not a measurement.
{"formula": "InSnBi", "space_group": "F-43m", "property": "relaxed structure and formation energy", "method": {"name": "r²SCAN+rVV10", "program": "our DFT code"}, "notes": ["A learned potential took the relaxation's first steps, and DFT finished it. No distortion of lower symmetry was looked for, except any that an order of spins or orbitals brings, so the crystal may be unstable against one.", "The values with spin–orbit coupling rest on a further run, with no atom moved. All the others leave it out. In our tests on six compounds, our DFT code and VASP differed by 0.01 eV per atom on average in the coupling's effect on the formation energy.", "The hull is built from a list of measured and predicted phases of these elements, in the same method. Most of those were relaxed by a learned potential and then loosely by DFT, which in a few left the potential's cell as it was.", "Without spin–orbit coupling, which lowers free atoms of Tl, Pb, Bi and Po, the cohesive energy is too high.", "The states at the Fermi level are averaged over about 0.1 eV.", "The formation energy is relative to fcc In, grey Sn and rhombohedral Bi.", "Our list of phases has no other structure of this formula, so none was compared."], "caution": "Some of these results are doubtful; see the notes after them.", "values": {"formation_energy_eV_per_atom": 0.152, "energy_above_hull_meV_per_atom": 178, "cohesive_energy_eV_per_atom": 2.73, "band_gap_eV": 0.0, "states_at_fermi_level_per_eV_per_atom": 0.37, "unenhanced_sommerfeld_coefficient_mJ_per_K2_per_mol_of_atoms": 0.87, "density_g_per_cm3": 7.43, "volume_Å3_per_atom": 32.95, "magnetic_order": "none", "formation_energy_with_spin_orbit_eV_per_atom": 0.14, "band_gap_with_spin_orbit_eV": 0.0, "states_at_fermi_level_with_spin_orbit_per_eV_per_atom": 0.37, "dimensions_of_bonding": 3, "is_polar": false, "nearest_neighbours_Å": {"In–Sn": 3.18, "Sn–Bi": 3.18}, "neighbours": {"In": "4 Sn at 3.18 Å and 6 Bi at 3.67 Å", "Sn": "4 Bi at 3.18 Å and 4 In at 3.18 Å", "Bi": "4 Sn at 3.18 Å and 6 In at 3.67 Å"}, "lowest_mixture_of_other_formulas": [{"formula": "InBi", "space_group": "F-43m", "share_of_atoms": 0.667, "formation_energy_eV_per_atom": -0.04, "structure_is_from": "the Materials Project"}, {"formula": "Sn", "share_of_atoms": 0.333}], "energy_above_that_mixture_meV_per_atom": 178}, "structure": {"cell": {"a": 7.34}, "sites": [["In", "4a", 0, 0, 0], ["Sn", "4c", 0.25, 0.25, 0.25], ["Bi", "4b", 0.5, 0.5, 0.5]], "relaxed_in": "r²SCAN+rVV10", "before_relaxation": {"source": "a calculated one from the Alexandria database", "space_group": "F-43m", "cell": {"a": 7.448}, "sites": [["In", "4a", 0, 0, 0], ["Sn", "4c", 0.25, 0.25, 0.25], ["Bi", "4b", 0.5, 0.5, 0.5]]}}, "notes_on_the_results": {"notes": ["In a separate calculation of its elastic constants at 0 K, a strain lowered the structure's energy, so it came out mechanically unstable. These values are for it undistorted.", "The InBi in the mixture lies 13 meV per atom below a measured form, which is in space group P4/nmm (COD 9008957).", "No moments survive from a start with parallel spins."], "on_the_method": {"known_error": "On compounds with a large volume per atom in our tests, it missed measured formation enthalpies by 0.06 eV per atom and volumes by 1.7% on average. Its competing phases and elements may have used any of our builds. Put on one zero, their energies agreed within 0.13 meV per atom in nine of ten, but about one magnetic run in fifty ended in another state."}}, "run_times": {"relaxation_and_ground_state": ["The learned potential PET-MAD, first guess at the structure, which DFT may not use (3 atoms): 19 s on 4 vCPUs (Intel Xeon).", "Our DFT code, r²SCAN+rVV10 single point, 3 runs (3 atoms): from 6 s (7×7×7 k-mesh, light settings) to 9 s (5×5×5 k-mesh, spin-polarised) on 4 vCPUs (Intel Xeon), summing to 23 s.", "Our DFT code, r²SCAN+rVV10 relaxation, 2 runs (3 atoms): 9 s (7×7×7 k-mesh, 3 steps) and 18 s (13×13×13 k-mesh, 4 steps) on 4 vCPUs (Intel Xeon).", "Our DFT code, r²SCAN+rVV10 single point with band energies (3 atoms, 432 k-points, bands at 96 k-points): 14 s on 4 vCPUs (Intel Xeon).", "Our DFT code, r²SCAN+rVV10 single point with density of states (3 atoms, 11×11×11 k-mesh): 17 s on 4 vCPUs (Intel Xeon).", "Our DFT code, r²SCAN+rVV10+SOC single point with density of states (3 atoms, 11×11×11 k-mesh): 20 s on 16 vCPUs (Intel Xeon).", "Together these used 12 vCPU-minutes."]}}